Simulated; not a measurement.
{"formula": "CeCrS3", "space_group": "Pnma", "property": "band gap and magnetic moments under pressure", "method": {"name": "r²SCAN, from cells of slightly less and more volume with the shape and atoms relaxed, at 0 K", "program": "dft", "known_error": "In our tests of r²SCAN on nine mostly stiff crystals without moments, the gap's dE/d ln V was on average 1.0 eV from the measured one and its dE/dP 7 meV per GPa, though a soft crystal's error per GPa can be many times that, and those tests say nothing of a magnet's slopes."}, "notes": ["The remaining notes are on the crystal's structure and ground state.", "The measured crystal that matches it was made under high pressure, and may be only metastable at normal pressure.", "r²SCAN leaves the 4f electron of trivalent Ce at the Fermi level, which can make an insulator a metal. A partly filled 4f shell has several states in r²SCAN, and a calculation can end in one that is up to 0.1 eV per atom above the lowest.", "Beside the open 4f shell of trivalent Ce, Eu or Yb, the gap in r²SCAN usually opens at the 4f levels, and was 4 to 8 times too narrow in our tests on five oxides.", "r²SCAN can choose the wrong magnetic order, or give one to a crystal that really has none."], "caution": "Some of these results are doubtful; see the notes after them.", "values": {"gap_slope_with_pressure_meV_per_GPa": null, "gap_slope_with_log_volume_eV": null, "least_direct_gap_slope_with_log_volume_eV": null, "log_moment_slope_with_log_volume": null, "hydrostatic_bulk_modulus_GPa": null}, "structure": {"cell": {"a": 7.835, "b": 3.785, "c": 13.116}, "sites": [["Ce", "4c", 0.0868, 0.25, 0.1716], ["Cr", "4c", 0.3417, 0.25, 0.9475], ["S", "4c", 0.1963, 0.25, 0.7881], ["S", "4c", 0.3367, 0.25, 0.506], ["S", "4c", 0.4852, 0.25, 0.1073]], "relaxed_in": "r²SCAN", "starting_structure": "a measured one from the Crystallography Open Database"}, "ground_state": {"method": "r²SCAN", "program": "dft", "energy_above_hull_meV_per_atom": 0, "band_gap_eV": 0.27, "magnetic_order": "ferrimagnetic", "kind_of_order_is_decided_in_this_method": false}, "notes_on_the_results": {"notes": ["Under pressure no slope is given, since this state's structure is not its own minimum.", "Its elastic constants didn't settle whether the structure is mechanically stable, and these results are for it with its symmetry kept.", "The remaining notes are on the crystal's structure and ground state.", "The magnetic order is undecided, since the lowest states are too close to rank with confidence.", "Relaxing the crystal in its magnetic order failed or led to another order, so its structure is not its own minimum.", "A distortion to a lower symmetry shifts atoms by up to 0.02 Å, which is averaged out in the structure that is given."]}}